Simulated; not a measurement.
{"formula": "FeSi2", "space_group": "Cmce", "property": "self-trapping of a carrier as a small polaron", "of": {"carrier": "hole"}, "method": {"name": "r²SCAN supercell at one k-point, searched from several distortions in PBEsol, with the carrier's self-interaction avoided by taking its energy from an orbital of the distorted, neutral cell and its forces from a run with a twentieth of it", "program": "VASP 6.6.1, with our DFT code for the permittivities", "known_error": "In 34 cases in oxides and halides, of which only three were free holes, it agreed with measurement on whether a carrier traps itself."}, "notes": ["The remaining notes are on the crystal's structure and ground state.", "In an intermetallic compound, boride, carbide or silicide of a transition metal, the gap in r²SCAN can be too wide as well as too narrow."], "values": {"trapping_energy_eV": 0.0}, "structure": {"cell": {"a": 9.815, "b": 7.704, "c": 7.755}, "sites": [["Fe", "8d", 0.2168, 0, 0], ["Fe", "8f", 0, 0.1932, 0.1878], ["Si", "16g", 0.1267, 0.0444, 0.727], ["Si", "16g", 0.1282, 0.2265, 0.4506]], "relaxed_in": "r²SCAN", "starting_structure": "a measured one from the Crystallography Open Database"}, "ground_state": {"method": "r²SCAN", "program": "our DFT code", "energy_above_hull_meV_per_atom": 0, "magnetic_order": "none"}, "notes_on_the_results": {"notes": ["The supercell has 72 atoms, and its images lie 9.8 Å apart. In that cell, at one mean-value k-point, away from Γ, VASP relaxed five starting distortions with PBEsol, in which none bound the hole, and then the likeliest of them with r²SCAN. In r²SCAN, at that k-point, the undistorted cell's highest filled orbital is 90% on Fe and 10% on Si, counting only what lies within spheres about the atoms.", "No self-trapped hole was found. From the likeliest starting structure it spread too far to count as localised in both functionals, even when the forces that it exerts on the atoms were artificially increased. So the trapping energy is given as 0. A large polaron, wider than the cell, isn't ruled out.", "A starting distortion around a single atom was calculated for Fe and Si. The ions of Fe are kept low-spin, and the method hasn't been tested on them."]}, "run_times": {"this_property": ["Our DFT code, r²SCAN single point (24 atoms, 36 k-points): 13 s on 4 vCPUs (AMD EPYC).", "Our DFT code, r²SCAN DFPT Γ-point phonons, permittivity and Born charges with their ground state (24 atoms, 72 k-points, further k-points of its own for the field's response): 91 s on 16 vCPUs (AMD EPYC)."]}}